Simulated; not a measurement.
{"formula": "Ni5Al6", "space_group": "Immm", "property": "electric field gradients and quadrupole couplings", "method": {"name": "r²SCAN", "program": "our DFT code", "known_error": "In our tests on 74 crystals, 83 quadrupole couplings of various elements lay typically 10% from the measured ones, and within 25% four times in five, though small ones can be far off."}, "notes": ["The gradients are for atoms at rest. Vzz is the tensor's principal value of largest size. A coupling is the size of eQVzz/h, for the isotope's tabulated quadrupole moment Q (Stone, IAEA, INDC(NDS)-0833, 2021). A site's number counts its element's sites in the structure's order."], "caution": "Some of these results are doubtful; see the notes after them.", "structure": {"cell": {"a": 4, "b": 5.769, "c": 11.925}, "sites": [["Ni", "2a", 0, 0, 0], ["Ni", "4i", 0, 0, 0.326], ["Ni", "4j", 0.5, 0, 0.1666], ["Al", "4h", 0, 0.2364, 0.5], ["Al", "8l", 0, 0.2574, 0.1615]], "relaxed_in": "r²SCAN", "starting_structure": "a calculated one from the Alexandria database"}, "values": {"sites": {"Ni1": {"Vzz_1e21_V_per_m2": 0.89, "asymmetry": 0.32, "isotope": "61Ni", "quadrupole_coupling_size_MHz": 3.49, "highest_NQR_line_MHz": 1.78}, "Ni2": {"Vzz_1e21_V_per_m2": -0.71, "asymmetry": 0.52, "isotope": "61Ni", "quadrupole_coupling_size_MHz": 2.8, "highest_NQR_line_MHz": 1.46}, "Ni3": {"Vzz_1e21_V_per_m2": -0.43, "asymmetry": 0.86, "isotope": "61Ni", "quadrupole_coupling_size_MHz": 1.7, "highest_NQR_line_MHz": 0.947}, "Al1": {"Vzz_1e21_V_per_m2": 1.36, "asymmetry": 0.96, "Vzz_axis": "along a", "isotope": "27Al", "quadrupole_coupling_size_MHz": 4.81, "highest_NQR_line_MHz": 1.28}, "Al2": {"Vzz_1e21_V_per_m2": 1.63, "asymmetry": 0.24, "Vzz_axis": "towards a neighbouring Ni", "isotope": "27Al", "quadrupole_coupling_size_MHz": 5.79, "highest_NQR_line_MHz": 1.72}}}, "ground_state": {"method": "r²SCAN", "program": "our DFT code", "energy_above_hull_meV_per_atom": 24, "magnetic_order": "none"}, "notes_on_the_results": {"notes": ["By Löwdin's projections, Al1's p orbital along the axis of Vzz holds 0.74 electrons, and the two across it 0.83 each on average; Al2's p orbital along the axis of Vzz holds 0.73 electrons, and the two across it 0.84 each on average. These counts move charge from anions to cations, so they compare only between sites with like neighbours, and to about 0.03 electron. In our tests an imbalance of under 0.2 electron followed the gradient poorly.", "The gradient at Ni1, Ni2 and Ni3 is less sure than the known error says. In our repeats of gradients over 0.3 × 10²¹ V/m² that passed our other checks, our DFT code's and VASP's sizes differed by over a quarter at 17 of 48 sites of Ni and 12 of 44 of Ir, against 4% of all others.", "At Ni1, Ni2 and Ni3, a coarser mesh of k-points may change the gradient by up to a quarter, or by 0.04 × 10²¹ V/m² where it is small.", "Where the asymmetry is near 1, Vzz's sign and axis say little."]}, "run_times": {"this_property": ["Our DFT code, r²SCAN single point with electric field gradients (11 atoms, 1,536 k-points): 13 s on 16 vCPUs (AMD EPYC).", "Our DFT code, r²SCAN single point with electric field gradients (11 atoms, 648 k-points): 22 s on 4 vCPUs (AMD EPYC).", "Our DFT code, r²SCAN single point (11 atoms, 648 k-points): 28 s on 4 vCPUs (AMD EPYC).", "Together these used 6.8 vCPU-minutes."]}}